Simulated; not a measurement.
{"step": "CH3Br* → CH3* + Br*", "face": "hexagonal MoSi₂(10-11)", "about": "Part of a network of reactions for the thermal atomic layer deposition of MoSi2 on itself. The slab was cut from the crystal at rev-vdW-DF2's lattice (a = 4.612, c = 6.600 Å), and is 6.8 Å thick, with its lowest 45% of atoms held and Si outermost. In rev-vdW-DF2 it had the lowest surface energy, by only 0.7%, of 24 endings of 6 low-index faces that aren't polar, each in its smallest cell, at chemical potentials midway between those of the film's equilibria with its two neighbouring solids. In rev-vdW-DF2's tests of this slab with Cl, CO and an adatom, a finer k-mesh than the energies' moved an energy of adsorption by up to 0.02 eV (1.5%), a wider cell (where the site was the same) by 0.02 eV (1.3%), and more held layers by 0.03 eV (2.0%), where the percentages are of those energies' mean size. The solid MoSi2 of a cycle's reactions is the usual form, against which this one's static energy is +0.028 eV an atom in rev-vdW-DF2. The film is taken to be this form of the crystal, though it may grow in another, or be amorphous.", "method": "Plane-wave PAW DFT in our DFT code. rev-vdW-DF2 made the structures and vibrations, from starts that learned potentials proposed, and r²SCAN+rVV10, optB88-vdW and RPBE are single points on those structures. optB88-vdW is close kin to rev-vdW-DF2, so their agreement shows little, and RPBE has no dispersion, so it binds large fragments too weakly. A star marks what is adsorbed. Each fragment is alone in its cell on a clean face, where a film that grows is crowded and rough. Energies are electronic, with no zero-point energy unless they say so. The slab is Mo18Si42, with its lowest 27 atoms held, in a cell of 1.07 nm² by 22.5 Å, with a dipole correction. Its k-mesh is 2×2 shifted for structures and 3×3 for energies, which are extrapolated from a Gaussian smearing of 0.2 eV. Each energy had a search for lower electronic states. rev-vdW-DF2's also tested for a magnet, and the other methods have spin only where it found one. Wavenumbers are with the slab held still, so by the reduced mass the stretch of a bond to one of its atoms is too low, by up to about half where that atom is much the lighter. Reactants and products are each at their lowest found, and apart, from runs that aren't among those timed here. Free molecules and solids were relaxed in rev-vdW-DF2 too, in cells and meshes of their own, and each method has one cutoff for them and the slab. Atoms count as bonded within 1.22 times the sum of their covalent radii plus 0.1 Å, and hollows of different stacking aren't told apart.", "search": "The learned potential PET-MAD began 18 scans and 40 guesses with the bonds half made, and refined the lowest, which it also tried at 24 other places. Another learned potential climbed from 32 copies of the lowest tops. DFT tried 3 of the lowest paths, and a lower one may exist. Moves between sites and conformers are taken to be faster than the step. One calculator jumped between all these structures, which is the likely cause of any warning on its trajectory's energy.", "known_errors": ["Against 15 barriers of small molecules on Ru, Rh, Ir and NiAl, derived from measurements (three are those of functionals that match molecular beams, one of them RPBE), the mean absolute error was 0.41 eV (46% of the mean size) in rev-vdW-DF2, 0.50 (55%) in r²SCAN+rVV10, 0.35 (39%) in optB88-vdW and 0.16 (18%) in RPBE. On average rev-vdW-DF2 put the 7 from the gas 0.56 eV (77%) too low, the 5 splittings on the surface 0.29 eV (31%) too low and the 3 recombinations 0.28 eV (22%) too high. In rev-vdW-DF2, 29 differences between them of over 0.2 eV (0.87 on average) were 58% off, and 86% had the right sign. So rev-vdW-DF2 missed our pass mark (0.2 eV and 25%, with differences under 50% off and 85% right in sign). RPBE met it. Trends between faces are barely tested. No measured case had a halogen, a precursor or a large ligand, or was on Mo or a silicide.", "A random 162 steps were searched again on PET-MAD alone, about three times as hard and from another seed. In rev-vdW-DF2 its top was over 0.1 eV lower (about 14% of a typical barrier) in 24, and that much higher in 11. Only 10 of the lower ones were converged saddles that lead to the products, and those were at most 0.5 eV lower.", "As a test of the program alone, VASP made r²SCAN+rVV10 single points on the same structures for 1099 steps of smaller fragments without spin. Its barriers differed from our DFT code's by a mean 0.004 eV (0.6% of their mean size), and by at most 0.03."], "outcome": "The top is a saddle that was converged on DFT's forces, with a negative curvature along its mode. DFT relaxations from its two sides gave the structures before and after it. Those could stop at 0.05 eV/Å, so either may be a shelf and no true minimum.", "top_above_the_reactants_eV": {"rev-vdW-DF2": 0.75, "r²SCAN+rVV10": 0.81, "optB88-vdW": 0.76, "RPBE": 0.98, "range": "0.23 eV, 28% of their mean size (0.06 eV without RPBE)"}, "top_above_the_free_molecule_eV": {"rev-vdW-DF2": 0.34, "r²SCAN+rVV10": 0.39, "optB88-vdW": 0.3, "RPBE": 1.08, "range": "0.78 eV, 148% of their mean size (0.09 eV without RPBE)", "signs": "agree"}, "reaction_energy_eV": {"rev-vdW-DF2": -1.81, "r²SCAN+rVV10": -2.12, "optB88-vdW": -1.78, "RPBE": -1.55, "range": "0.57 eV, 31% of their mean size (0.34 eV without RPBE)", "signs": "agree"}, "rates": {"about": "By transition-state theory, at kT/h over the highest in free energy of the top and the two sides, with no tunnelling, diffusion or count of equivalent paths. Where two fragments meet, a constant is per site, and is to be multiplied by both coverages. The adsorbate's atoms vibrate harmonically on a rigid slab, with imaginary modes and those under 50 cm⁻¹ raised to that, which understates the entropy of what is loosely bound.", "°C": [200, 300, 400], "forward": {"rev-vdW-DF2_zero_point_change_to_the_top_eV": -0.05, "rev-vdW-DF2_prefactor_over_the_top_at_300_°C_per_s": "3.3e+11", "log10_rate_constant_per_s": {"rev-vdW-DF2": [3.9, 5.3, 6.2], "r²SCAN+rVV10": [3.3, 4.8, 5.8], "optB88-vdW": [3.9, 5.2, 6.2], "RPBE": [1.5, 3.3, 4.5], "range": [2.4, 2.0, 1.7], "range_without_RPBE": [0.6, 0.5, 0.4]}}, "backward": {"rev-vdW-DF2_zero_point_change_to_the_top_eV": -0.02, "rev-vdW-DF2_prefactor_over_the_top_at_300_°C_per_s": "9.9e+12", "log10_rate_constant_per_s": {"rev-vdW-DF2": [-14.1, -9.4, -6.0], "r²SCAN+rVV10": [-18.1, -12.6, -8.8], "optB88-vdW": [-13.9, -9.2, -5.8], "RPBE": [-13.8, -9.1, -5.8], "range": [4.3, 3.5, 3.0], "range_without_RPBE": [4.2, 3.4, 3.0]}}, "from_the_gas": {"about": "Of an ideal gas that is trapped at every collision, and then either leaves or takes this step, on 15 sites a nm².", "collisions_per_site_and_s_at_10_Pa": [8300.0, 7500.0, 6900.0], "log10_chance_per_collision": {"rev-vdW-DF2": [-6.8, -6.0, -5.4], "r²SCAN+rVV10": [-7.3, -6.4, -5.8], "optB88-vdW": [-6.4, -5.7, -5.1], "RPBE": [-14.6, -12.5, -11.0], "range": [8.2, 6.8, 5.9], "range_without_RPBE": [0.9, 0.7, 0.7]}}}, "in_rev-vdW-DF2": {"apart": {"CH3Br*": "no bond to the slab", "Br*": "Br to 1 Mo and 1 Si", "CH3*": "C to 1 Si"}, "along_the_path": {"before": {"eV_against_the_top_on_the_structures_mesh": -0.75, "parting_C1–Br5_Å": 1.96, "bonded": "no bond to the slab"}, "top": {"eV_against_the_top_on_the_structures_mesh": 0.0, "parting_C1–Br5_Å": 2.37, "bonded": "Br to 1 Si"}, "after": {"eV_against_the_top_on_the_structures_mesh": -2.18, "parting_C1–Br5_Å": 3.8, "bonded": "C to 1 Si; H to 1 Mo; Br to 1 Si"}}, "at_the_top": {"bonds_to_the_slab_Å": {"Br5–Si(s)": [2.68]}, "own_bonds_Å": {"C1–H2": 1.09, "C1–H3": 1.08, "C1–H4": 1.09, "C1–Br5": 2.37}, "bader_charge_e": -0.19, "bader_charges_e": {"C1": -0.12, "H2": 0.09, "H3": 0.09, "H4": 0.07, "Br5": -0.32}, "work_function_eV": {"clean": 5.07, "with_it": 4.89}, "largest_move_of_a_slab_atom_Å": 0.22, "wavenumbers_cm-1": "402i 44 60 104 169 187 246 751 886 916 1315 1356 2957 3130 3187", "structure_Å": "C1 0.00 0.00 1.69; H2 -0.54 -0.14 2.64; H3 0.26 -0.88 1.11; H4 -0.02 1.00 1.26; Br5 2.29 0.35 2.18; Si(s) 2.41 0.34 -0.50"}}, "notes": ["No barrier was sought between the gas and its adsorbed state."], "notes_on_the_results": {"doubts": ["Br* moves an atom of the slab by 0.8 Å, so it doesn't simply lie on the face as that was cut."]}, "run_times": ["a search for a fragment's poses with the learned potential PET-MAD (65 atoms): 128 s on 16 vCPUs (AMD EPYC).", "a search for a step's saddles with the learned potential PET-MAD (65 atoms): 929 s on 16 vCPUs (Intel Xeon).", "rev-vdW-DF2 search for a saddle and its ends in our DFT code, with the learned potential PET-MAD choosing the steps (65 atoms): 495 s on 16 vCPUs (AMD EPYC).", "rev-vdW-DF2 relaxation of a slab in our DFT code (60 atoms): 35 s on 16 vCPUs (Intel Xeon).", "rev-vdW-DF2 single point on a slab in our DFT code, with a search for lower electronic states, 3 runs (60 to 65 atoms): 17 to 202 s each on 16 vCPUs (AMD EPYC).", "r²SCAN+rVV10 single point on a slab in our DFT code, with a search for lower electronic states, 2 runs (60 to 65 atoms): 61 to 84 s each on 16 vCPUs (AMD EPYC).", "optB88-vdW single point on a slab in our DFT code, with a search for lower electronic states, 2 runs (60 to 65 atoms): 24 to 101 s each on 16 vCPUs (AMD EPYC, Intel Xeon).", "RPBE single point on a slab in our DFT code, with a search for lower electronic states, 2 runs (60 to 65 atoms): 20 to 34 s each on 16 vCPUs (AMD EPYC, Intel Xeon).", "searches for saddles and their ends with a learned potential, and not DFT (65 atoms): 22 s on one shared H100.", "rev-vdW-DF2 force constants of an adsorbate by finite differences in our DFT code (65 atoms): 312 s on 16 vCPUs (AMD EPYC)."]}